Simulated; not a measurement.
{"formula": "RbAlAs2O7", "space_group": "P-1", "property": "band gap", "method": {"name": "HSE06, without phonons or spin–orbit coupling, but for the values that name the coupling", "program": "dft"}, "notes": ["Coordinates of k are in the reciprocal axes of the conventional cell."], "values": {"band_gap_eV": 5.44, "gap_type": "indirect", "valence_top_at": "zone-boundary point k = (0, 0, 0.5)", "conduction_bottom_at": "Γ", "least_direct_gap_eV": 5.51, "least_direct_gap_at": "Γ", "band_gap_with_spin_orbit_eV": 5.44}, "structure": {"cell": {"a": 6.264, "b": 6.351, "c": 8.261, "alpha": 96.6, "beta": 103.98, "gamma": 102.7}, "sites": [["Rb", "1a", 0, 0, 0], ["Rb", "1b", 0, 0, 0.5], ["Al", "2i", 0.3762, 0.6859, 0.2288], ["As", "2i", 0.1766, 0.472, 0.8139], ["As", "2i", 0.4919, 0.2427, 0.3364], ["O", "2i", 0.0909, 0.677, 0.2712], ["O", "2i", 0.2258, 0.6457, 0.9922], ["O", "2i", 0.2238, 0.6381, 0.66], ["O", "2i", 0.3272, 0.3791, 0.2231], ["O", "2i", 0.3356, 0.2925, 0.8141], ["O", "2i", 0.4221, 0.9896, 0.2283], ["O", "2i", 0.4705, 0.2538, 0.5333]], "relaxed_in": "r²SCAN", "starting_structure": "a measured one from the Crystallography Open Database"}, "ground_state": {"method": "r²SCAN", "program": "dft", "energy_above_hull_meV_per_atom": 0, "band_gap_eV": 4.2, "magnetic_order": "none"}, "notes_on_the_results": {"notes": ["Spin–orbit coupling doesn't change the gap in r²SCAN on this structure, and so is taken not to change HSE06's."], "on_the_method": {"known_error": "In our tests on crystals other than halides to which it gave 4 to 6 eV, HSE06 missed 14 measured band gaps by 0.4 eV on average, nearly always too narrow, and 28 edges of absorption by as much, either way."}}, "run_times": {"this_property": ["HSE06 single point with band energies (22 atoms, 18 k-points, bands at 6 k-points): 21 s on 16 vCPUs (AMD EPYC).", "r²SCAN+SOC single point with band energies (22 atoms, 40 k-points, with a search for the band edges over many further k-points): 18 s on 16 vCPUs (AMD EPYC).", "Together these used 10 vCPU-minutes.", "Of these, the runs added for a study of the band edges with spin–orbit coupling (methods run: r²SCAN+SOC) used 4.8 vCPU-minutes.", "A calculation may also rest on runs that weren't added for it."]}}